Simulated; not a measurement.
{"formula": "Sc2Rh3Al", "space_group": "P4/mmm", "property": "Bader charges", "method": {"name": "r²SCAN, with Bader's analysis of the density", "program": "our DFT code", "known_error": "In our tests on over 100 crystals, our DFT code's and VASP's mean charges of an element differed by 0.01 e in the median, and by about 0.3 e at most, in perchlorates, where our DFT code's match a calculation with all the electrons."}, "notes": ["Sites are numbered by element in the order of the structure's list, and are given only where an element's atoms differ by 0.05 e or more.", "A Bader charge is not an oxidation state: in a salt it's usually smaller, and in an alloy it also counts how the atoms share the space.", "Our own script averages the atoms' charges, and gives any maximum of the density on a bond between two like atoms of a non-metal or metalloid to those atoms.", "Electrons between the atoms, as in an electride, count as an atom's unless the density has a maximum there."], "values": {"mean_charges_e": {"Sc": 1.57, "Rh": -1.65, "Al": 1.82}, "charges_of_unlike_sites_e": {"Rh1": -1.57, "Rh2": -1.7}, "mean_basin_volumes_Å3": {"Sc": 9.8, "Rh": 22.1, "Al": 6.5}}, "structure": {"cell": {"a": 3.139, "c": 9.381}, "sites": [["Sc", "2g", 0, 0, 0.1735], ["Rh", "1c", 0.5, 0.5, 0], ["Rh", "2h", 0.5, 0.5, 0.3474], ["Al", "1b", 0, 0, 0.5]], "relaxed_in": "r²SCAN", "starting_structure": "a calculated one from the Alexandria database"}, "ground_state": {"method": "r²SCAN", "program": "our DFT code", "energy_above_hull_meV_per_atom": 50, "magnetic_order": "none"}, "run_times": {"this_property": ["Our DFT code, r²SCAN single point with Bader charges (6 atoms, 968 k-points): 13 s on 4 vCPUs (AMD EPYC)."]}}